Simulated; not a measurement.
{"formula": "Sr2MgIr4Sb3", "space_group": "P-4m2", "property": "Mössbauer parameters", "of": {"nucleus": "193Ir"}, "method": {"name": "r²SCAN", "program": "dft", "known_error": "These runs use's own PAW data, which differ from the ground state's."}, "notes": ["Spin–orbit coupling is left out, which can move the gradients at and beside Ir and Sb. In our tests it moved some heavy elements' by next to nothing, and Bi's in Bi₂Se₃ by over half."], "structure": {"cell": {"a": 4.38, "c": 11.166}, "sites": [["Sr", "2g", 0, 0.5, 0.2477], ["Mg", "1a", 0, 0, 0], ["Ir", "1c", 0.5, 0.5, 0.5], ["Ir", "1d", 0, 0, 0.5], ["Ir", "2g", 0, 0.5, 0.8658], ["Sb", "1b", 0.5, 0.5, 0], ["Sb", "2g", 0, 0.5, 0.633]], "relaxed_in": "r²SCAN", "starting_structure": "a calculated one from the Alexandria database"}, "values": {"sites": {"Ir1": {"isomer_shift_mm_per_s": -1.19, "quadrupole_splitting_mm_per_s": -0.87, "Vzz_1e21_V_per_m2": -5.64, "asymmetry": 0, "Vzz_axis": "along c"}, "Ir2": {"isomer_shift_mm_per_s": -1.23, "quadrupole_splitting_mm_per_s": -0.86, "Vzz_1e21_V_per_m2": -5.58, "asymmetry": 0, "Vzz_axis": "along c"}, "Ir3": {"isomer_shift_mm_per_s": 0.41, "quadrupole_splitting_mm_per_s": 4.04, "Vzz_1e21_V_per_m2": 26.1, "asymmetry": 0.16, "Vzz_axis": "at right angles to c"}}, "mean_isomer_shift_mm_per_s": -0.4}, "ground_state": {"method": "r²SCAN", "program": "dft", "energy_above_hull_meV_per_atom": 61, "magnetic_order": "none"}, "notes_on_the_results": {"notes": ["The parameters are for atoms at rest. Velocities are for the γ ray of 73 keV. The splitting has the sign of eQVzz, for the ground level's tabulated quadrupole moment Q of +751 mb (Stone, IAEA, INDC(NDS)-0833, 2021). A site's number counts its element's sites in the structure's order.", "By Löwdin's projections in the DFT code, Ir1's d orbitals hold 8.21 electrons, and dxy + dx²−y² − (dxz + dyz)/2 − dz² is −0.21, with z along the axis of Vzz; Ir2's d orbitals hold 8.20 electrons, and dxy + dx²−y² − (dxz + dyz)/2 − dz² is −0.14, with z along the axis of Vzz; Ir3's d orbitals hold 8.46 electrons, and dxy + dx²−y² − (dxz + dyz)/2 − dz² is −0.18, with z along the axis of Vzz. These counts move charge from anions to cations, so they compare only between sites with like neighbours, and to about 0.03 electron. A positive imbalance makes Vzz more positive, but uneven p orbitals, which aren't counted, often outweigh it.", "The isomer shift is against Ir metal, from the density at the nucleus by a straight line that is fitted to the measured shifts of 7 sites. So few sites make the known error itself unsure, and five of them are complex ions, which we calculated in salts of our own choice."]}, "run_times": {"this_property": ["r²SCAN single point with electric field gradients (10 atoms, 1,960 k-points): 3.0 min on 4 vCPUs (Intel Xeon).", "r²SCAN single point with electric field gradients on a coarser k-mesh as a check (10 atoms, 864 k-points): 37 s on 4 vCPUs (Intel Xeon).", "r²SCAN single point (10 atoms, 384 k-points): 35 s on 4 vCPUs (AMD EPYC).", "Together these used 17 vCPU-minutes."]}}